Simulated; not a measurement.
{"formula": "RbNaMgP2O7", "space_group": "Cmc2_1", "property": "electric field gradients and quadrupole couplings", "method": {"name": "r²SCAN", "program": "dft", "known_error": "In our tests on 74 crystals, 83 quadrupole couplings of various elements lay typically 10% from the measured ones, and within 25% four times in five, though small ones can be far off."}, "notes": ["The gradients are for atoms at rest. Vzz is the tensor's principal value of largest size. A coupling is the size of eQVzz/h, for the isotope's tabulated quadrupole moment Q (Stone, IAEA, INDC(NDS)-0833, 2021). A site's number counts its element's sites in the structure's order.", "The remaining notes are on the crystal's structure and ground state.", "A real form can lie above another if it is made at high pressure or temperature. DFT can also misrank two forms, as r²SCAN puts rutile above anatase, and hcp Co above bcc.", "The gap in r²SCAN is typically 20 to 30% too narrow, by our tests."], "structure": {"cell": {"a": 5.263, "b": 14.444, "c": 9.746}, "sites": [["Rb", "4a", 0, 0.1011, 0], ["Na", "4a", 0, 0.3611, 0.1942], ["Mg", "4a", 0, 0.1874, 0.4302], ["P", "4a", 0, 0.285, 0.7369], ["P", "4a", 0, 0.4445, 0.9092], ["O", "4a", 0, 0.2725, 0.5835], ["O", "4a", 0, 0.3963, 0.7566], ["O", "4a", 0, 0.4538, 0.38], ["O", "8b", 0.2369, 0.409, 0.9828], ["O", "8b", 0.2404, 0.2489, 0.8049]], "relaxed_in": "r²SCAN", "starting_structure": "a calculated one from the Materials Cloud three-dimensional crystals database, as copied in the data set Massive Atomic Diversity"}, "values": {"sites": {"Rb": {"Vzz_1e21_V_per_m2": 6.23, "asymmetry": 0.65, "isotope": "87Rb", "quadrupole_coupling_size_MHz": 20.1, "highest_NQR_line_MHz": 10.7}, "Na": {"Vzz_1e21_V_per_m2": -0.89, "asymmetry": 0.55, "Vzz_axis": "at 53° to its shortest bond (to O)", "isotope": "23Na", "quadrupole_coupling_size_MHz": 2.25, "highest_NQR_line_MHz": 1.18}, "Mg": {"Vzz_1e21_V_per_m2": 0.95, "asymmetry": 0.08, "isotope": "25Mg", "quadrupole_coupling_size_MHz": 4.55, "highest_NQR_line_MHz": 1.36}, "P1": {"Vzz_1e21_V_per_m2": 5.65, "asymmetry": 0.04}, "P2": {"Vzz_1e21_V_per_m2": 6.86, "asymmetry": 0.47}, "O1": {"Vzz_1e21_V_per_m2": 8.35, "asymmetry": 0.12, "isotope": "17O", "quadrupole_coupling_size_MHz": 5.17, "highest_NQR_line_MHz": 1.55}, "O2": {"Vzz_1e21_V_per_m2": 11.3, "asymmetry": 0.64, "isotope": "17O", "quadrupole_coupling_size_MHz": 6.98, "highest_NQR_line_MHz": 1.96}, "O3": {"Vzz_1e21_V_per_m2": 7.54, "asymmetry": 0.06, "isotope": "17O", "quadrupole_coupling_size_MHz": 4.67, "highest_NQR_line_MHz": 1.4}, "O4": {"Vzz_1e21_V_per_m2": 8.17, "asymmetry": 0.32, "isotope": "17O", "quadrupole_coupling_size_MHz": 5.05, "highest_NQR_line_MHz": 1.49}, "O5": {"Vzz_1e21_V_per_m2": 8.07, "asymmetry": 0.26, "isotope": "17O", "quadrupole_coupling_size_MHz": 5.0, "highest_NQR_line_MHz": 1.48}}}, "ground_state": {"method": "r²SCAN", "program": "dft", "energy_above_hull_meV_per_atom": 6, "magnetic_order": "none"}, "notes_on_the_results": {"notes": ["The remaining notes are on the crystal's structure and ground state.", "The crystal lies 6 meV per atom above another structure of this formula, a measured one (COD 4127085) in space group Pna2_1."]}, "run_times": {"this_property": ["r²SCAN single point with electric field gradients (24 atoms, 120 k-points): 12 s on 16 vCPUs (AMD EPYC)."]}}